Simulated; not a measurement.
{"formula": "Mn2ZnN", "space_group": "Cmcm", "property": "orbital make-up of the electronic states", "method": {"name": "r²SCAN, with Löwdin's projections of the states", "program": "our DFT code", "known_error": "In our tests on 61 crystals, our DFT code and VASP agreed within 0.05 eV on a centre and 1 point on a share nine times in ten, but another choice of orbitals often changes a share by 10 to 60% of itself, and typically moves a centre by 0.1 eV, or by 0.3 for an early metal's d and 0.7 for a metal's p."}, "notes": ["Our DFT code projects the states on free atoms' orbitals, made orthogonal by Löwdin's method, and our own script averages over energy, so counts and shares are approximate.", "A shell's centre is the mean energy of the middle 80% of its filled states, over all its element's atoms, and its marks are the means around their 10% and 90% points. Its count includes its share of the bonds, so a formally empty shell has one too.", "What a shell has below the lowest energy that is counted, as in the 2s bands of N, O and F, is left out, so its count can be short.", "In our tests against measurement (in arXiv:1505.05245 and arXiv:2007.11150), r²SCAN put the d states of Zn and Cd 1.6 to 3.2 eV too high.", "Energies are from the Fermi level, and states are counted down to −12 eV, or −17 for Zn 3d. A shell may have gaps between its marks, so its centre is a mean and needn't be a level. Weight in a distant band can pull a mark far out, and the centre too.", "Densities of states are of both spins, and are converged to about 5%, except beside narrow peaks and in dips. Those at the Fermi level are averaged over about 0.1 eV, so beside a steep edge they take in its tail.", "The rest of the states lies in shells that aren't named, such as most elements' outer s, or in no orbital, as between the atoms. Most metals' empty p shells aren't projected on, so their neighbours' counts and shares take in part of that weight.", "The remaining notes are on the crystal's structure and ground state.", "r²SCAN can give a metal moments that are too large, or that the real one lacks, and can choose the wrong order.", "r²SCAN's large moments on Mn made several metals' volumes over 5% too large in our tests."], "structure": {"cell": {"a": 2.997, "b": 4.801, "c": 13.096}, "sites": [["Mn", "8f", 0, 0.3342, 0.0876], ["Zn", "4c", 0, 0.68, 0.25], ["N", "4a", 0, 0, 0]], "relaxed_in": "r²SCAN", "starting_structure": "a calculated one from the Open Quantum Materials Database"}, "values": {"filled_shells": {"Mn 3d": {"electrons_per_atom": 5.5, "centre_eV": -3.22, "lower_mark_eV": -6.3, "upper_mark_eV": -1.1}, "Zn 3d": {"electrons_per_atom": 10.0, "centre_eV": -7.5, "lower_mark_eV": -7.9, "upper_mark_eV": -7.1}, "N 2p": {"electrons_per_atom": 4.4, "centre_eV": -5.72, "lower_mark_eV": -7.8, "upper_mark_eV": -1.9}}, "states_at_the_fermi_level_per_eV_per_atom": 0.22, "mean_states_per_eV_per_atom_in_ranges_from_the_fermi_level": {"−1.5 to 0 eV": 0.43, "−0.3 to 0 eV": 0.25, "0 to 0.3 eV": 0.25, "0 to 1.5 eV": 0.53}, "shares_at_the_fermi_level_percent": {"Mn 3d": 63, "N 2p": 9, "Zn 3d": 1, "the rest": 27}, "states_at_the_fermi_level_per_eV_per_atom_of_its_element": {"Mn 3d": 0.28, "Zn 3d": 0.006, "N 2p": 0.079}}, "ground_state": {"method": "r²SCAN", "program": "our DFT code", "energy_above_hull_meV_per_atom": 16, "magnetic_order": "antiferromagnetic"}, "notes_on_the_results": {"notes": ["Within 1.5 eV of the Fermi level the density of states, per eV and atom and averaged over about 0.1 eV, is highest (1.25) at +1.40 eV. Within 1.5 eV of the Fermi level it is lowest (0.21) at −0.05 eV.", "The remaining notes are on the crystal's structure and ground state.", "The crystal's relaxation began in space group P6_3/mmc with 8 atoms in the primitive cell, and didn't keep that symmetry."]}, "run_times": {"this_property": ["Our DFT code, r²SCAN single point with density of states (16 atoms, 288 k-points, 1,540-point k-mesh for the density of states, spin-polarised): 47 s on 16 vCPUs (AMD EPYC)."]}}